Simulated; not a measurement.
{"formula": "V3Br7Cl", "space_group": "P3m1", "property": "electric field gradients and quadrupole couplings", "method": {"name": "r²SCAN+U+rVV10 (U = 1 eV on V)", "program": "dft", "known_error": "In our tests on 74 crystals, none a known magnet or with a U, 83 quadrupole couplings lay typically 10% from the measured ones, but small ones can be far off, and in four salts with nearly degenerate d orbitals Fe's Mössbauer splittings were mostly 1.6 to 3 times too large."}, "notes": ["The gradients are for atoms at rest. Vzz is the tensor's principal value of largest size. A coupling is the size of eQVzz/h, for the isotope's tabulated quadrupole moment Q (Stone, IAEA, INDC(NDS)-0833, 2021). A site's number counts its element's sites in the structure's order.", "The gradients are those of the magnetic state, whose order, uneven filling of the orbitals or slight distortion can give a site a gradient or an asymmetry that the structure's symmetry forbids. Where it makes a site's atoms differ, the largest is given. An NQR line leaves out the hyperfine field of that order, which would split it.", "The remaining notes are on the crystal's structure and ground state.", "r²SCAN+U+rVV10 can choose the wrong magnetic order, or give one to a crystal that really has none."], "caution": "Some of these results are doubtful; see the notes after them.", "structure": {"cell": {"a": 7.394, "c": 6.034}, "sites": [["V", "3d", 0.1682, 0.8318, 0], ["Br", "1a", 0, 0, 0.2476], ["Br", "3d", 0.4954, 0.5046, 0.2389], ["Br", "3d", 0.8371, 0.1629, 0.7651], ["Cl", "1b", "1/3", "2/3", 0.7774]], "relaxed_in": "r²SCAN+U+rVV10 (U = 1 eV on V)", "starting_structure": "a guess, made by putting other elements into another crystal's structure, and relaxing or resizing it with learned potentials"}, "values": {"sites": {"V": {"Vzz_1e21_V_per_m2": -3.26, "asymmetry": 0.01, "isotope": "51V", "quadrupole_coupling_size_MHz": 4.1, "highest_NQR_line_MHz": 0.88}, "Br1": {"Vzz_1e21_V_per_m2": -3.81, "asymmetry": 0.0, "isotope": "79Br", "quadrupole_coupling_size_MHz": 28.4, "highest_NQR_line_MHz": 14.2}, "Br2": {"Vzz_1e21_V_per_m2": -16.0, "asymmetry": 0.37, "isotope": "79Br", "quadrupole_coupling_size_MHz": 120, "highest_NQR_line_MHz": 61.2}, "Br3": {"Vzz_1e21_V_per_m2": -15.9, "asymmetry": 0.5, "isotope": "79Br", "quadrupole_coupling_size_MHz": 119, "highest_NQR_line_MHz": 61.7}, "Cl": {"Vzz_1e21_V_per_m2": -3.6, "asymmetry": 0.0, "Vzz_axis": "along c", "isotope": "35Cl", "quadrupole_coupling_size_MHz": 7.11, "highest_NQR_line_MHz": 3.56}}}, "ground_state": {"method": "r²SCAN+U+rVV10", "program": "dft", "energy_above_hull_meV_per_atom": 16, "magnetic_order": "ferromagnetic", "kind_of_order_is_decided_in_this_method": false}, "notes_on_the_results": {"notes": ["By Löwdin's projections, Cl's p orbital along the axis of Vzz holds 1.86 electrons, and the two across it 1.81 each on average. These counts move charge from anions to cations, so they compare only between sites with like neighbours, and to about 0.03 electron. In our tests an imbalance of under 0.2 electron followed the gradient poorly.", "At V, Br1, Br2 and Br3, a coarser mesh of k-points may change the gradient by up to a quarter, or by 0.04 × 10²¹ V/m² where it is small.", "The remaining notes are on the crystal's structure and ground state.", "The magnetic order is undecided, since the lowest states are too close to rank with confidence.", "The electrons with a U may settle in several states, and this is the lowest that a search found in this cell.", "The ground state's Fermi level lies about 0.3 eV above a gap of about 0.6 eV, with 1 electron between them for every 11 atoms.", "The crystal comes out as a metal with its U, which suits insulators: a U favours moments, and an order of charges or orbitals that would open a gap can be missed."]}, "run_times": {"this_property": ["r²SCAN+U+rVV10 single point with electric field gradients, 2 runs (11 atoms, spin-polarised): 51 s (384 k-points) and 83 s (825 k-points) on 16 vCPUs (Intel Xeon).", "r²SCAN+U+rVV10 single point (11 atoms, 384 k-points, spin-polarised): 81 s on 16 vCPUs (Intel Xeon).", "Together these used 57 vCPU-minutes."]}}